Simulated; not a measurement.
{"formula": "ZrNi4Al", "space_group": "F-43m", "property": "optical response and colour of a metal", "method": {"name": "r²SCAN", "program": "dft", "known_error": "In our tests on 21 metals, its reflectance near 633 nm missed the measured one by 4 percentage points in the median, but by 19 to 28 in copper, TiN and AuAl₂, and in an earlier test by 38 in VN."}, "notes": ["The spectrum is that of independent particles, without local fields or spin–orbit coupling. The free electrons' damping isn't calculated, but taken as 0.1 eV. The transitions between bands are smeared by 0.1 eV, and their lifetimes, which would smooth peaks and dips, are left out.", "A reflectance is a flat surface's at normal incidence, and the colour is that of its mirror reflection in daylight. They and ε are means over polarisations. The film is free-standing and has that mean ε, and the sunlight is AM1.5G. The sphere is far smaller than the wavelength, and a value for a range is a mean over photon energy. The dip is the lowest clear local minimum from 390 to 750 nm, and its place is only rough.", "The lowest plasmon is taken as the first energy at which ε₁ rises through zero with an ε₂ under 2, or under 5 if that zero is sharp. The strongest peak of energy loss can lie far higher. Over 8 eV ε₁ often grazes zero, so the plasmon can be many eV wide, and another zero could have counted. Its energy hasn't been tested against measurement."], "values": {"unscreened_plasma_energy_of_free_electrons_eV": 3.18, "lowest_plasmon_eV": 15.77, "interband_onset_eV": null, "reflectance_percent": {"450 nm": 56, "550 nm": 51, "633 nm": 55, "650 nm": 57}, "permittivity_at_633_nm": {"ε1": -3.1, "ε2": 17}, "dip_in_reflectance": {"wavelength_nm": 530, "reflectance_percent": 50}, "interband_ε2": {"0.5 eV": 139, "0.75 eV": 55, "1 eV": 36, "1.25 eV": 37, "1.5 eV": 33, "2 eV": 17, "3 eV": 17, "5 eV": 9.5}, "plasmonic_quality_−ε1/ε2_at_633_nm": 0.19, "colour_CIELAB": {"L*": 77, "a*": 3, "b*": -4, "C*": 5}, "sunlight_absorbed_by_an_opaque_piece_percent": 38, "daylight_through_a_10_nm_film_percent": 24, "absorption_of_a_small_sphere_in_water_um2_per_um3": {"400 to 700 nm": 14, "700 to 1350 nm": 4.4}, "mean_interband_ε2_from_800_to_2500_nm": 49}, "structure": {"cell": {"a": 6.735}, "sites": [["Zr", "4a", 0, 0, 0], ["Ni", "16e", 0.6242, 0.6242, 0.6242], ["Al", "4c", 0.25, 0.25, 0.25]], "relaxed_in": "r²SCAN", "starting_structure": "a calculated one from the Alexandria database"}, "ground_state": {"method": "r²SCAN", "program": "dft", "energy_above_hull_meV_per_atom": 48, "magnetic_order": "none"}, "notes_on_the_results": {"notes": ["The mean ε₁ first rises through zero at 0.19 eV, but with an ε₂ of 265 that is too damped to count as a plasmon. The lowest zero that is sharp, or has little loss, is the plasmon at 15.77 eV.", "Up to 8 eV, the mean ε₂ of the transitions between bands has a local peak of 13 at 4.3 eV. It is already over 1 at 0.3 eV, the lowest energy that is looked at, so no onset is given. A clear window, in which it stays under 1 just above the plasmon, is looked for only where the plasmon lies under 5 eV.", "Between 0.5 and 5 eV, a small sphere of it in water absorbs with its most prominent peak at 3.92 eV, where its cross-section for each volume is 42 μm² per μm³ and ε is −1.6 + 9.7i. By 5 eV that cross-section has risen further, to 55. The sphere's plasmon needs ε₁ near −3.5 and a small ε₂."]}, "run_times": {"this_property": ["r²SCAN single point with independent-particle optics (6 atoms, 9×9×9 k-mesh, 94 bands, k·p interpolation between the k-points): 27 s on 4 vCPUs (AMD EPYC)."]}}